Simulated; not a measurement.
{"formula": "LaYbO3", "space_group": "Pnma", "property": "lattice thermal conductivity", "of": {"temperature_K": 600}, "method": {"name": "the phonons' Boltzmann equation with three-phonon, four-phonon and isotope scattering but none by spins, and wave-like tunnelling between branches, on forces from r²SCAN", "program": "The DFT code, phono3py 4.13 and FourPhonon 1.3, with our own scripts for the force constants", "known_error": "In our tests near 300 K, some in PBEsol, crystals that were too anharmonic for this method or had imaginary modes came out at 0.3 to 4 times the measured value."}, "notes": ["The crystal is taken as perfectly ordered, and any mixing of its elements on one kind of site, as in a solid solution, would usually lower the conductivity, and greatly if their masses differ widely.", "The forces are those of the ferromagnetic state that was calculated, at 0 K. Heat that the spins carry is left out, and so is their scattering of phonons. That scattering would lower the lattice's part, above all where the spins are disordered. In our test at 300 K, MnF₂, MnO and MnTe, and NiO and Fe₂O₃ with a U, came out at 0.7 to 1.4 times their measured conductivities, but Cr₂O₃ at 3.4 times.", "An element's sites are numbered in the order in which the structure lists them.", "Wavevectors q are in the reciprocal axes of the conventional cell.", "The values leave out spin–orbit coupling.", "The remaining notes are on the crystal's structure and ground state.", "r²SCAN binds trivalent Yb too weakly, by about 0.6 eV for each Yb atom beyond its usual error, and divalent YbCl₂ by 0.4, in our tests against measurement. It also puts Yb's filled 4f levels too high, which narrows the gap of a compound of divalent Yb or closes it.", "Beside the open 4f shell of trivalent Ce, Eu or Yb, the gap in r²SCAN usually opens at the 4f levels, and was 4 to 8 times too narrow in our tests on five oxides.", "With spin–orbit coupling a gap in r²SCAN is usually too narrow, so it needn't be nearer the real one than the gap without.", "r²SCAN can choose the wrong magnetic order, or give one to a crystal that really has none."], "caution": "Some of these results are doubtful; see the notes after them.", "values": {"conductivity_W_per_m_K": null}, "structure": {"cell": {"a": 6.015, "b": 8.406, "c": 5.835}, "sites": [["La", "4c", 0.0491, 0.25, 0.4845], ["Yb", "4a", 0, 0, 0], ["O", "4c", 0.4452, 0.25, 0.6225], ["O", "8d", 0.1975, 0.5658, 0.6966]], "relaxed_in": "r²SCAN", "starting_structure": "a calculated one from the Materials Project"}, "ground_state": {"method": "r²SCAN", "program": "dft", "energy_above_hull_meV_per_atom": 0, "magnetic_order": "ferromagnetic", "kind_of_order_is_decided_in_this_method": false}, "notes_on_the_results": {"notes": ["The conductivity isn't settled, since at 600 K the calculated widths of its phonons are on average 9.3% of their frequencies, and we trust this perturbation theory only up to 8%. The fitted force constants give no imaginary phonon.", "The solution itself came to 1.57 W/(m K), as a mean over directions. That and the figures below may be far off, and count as no values. In our tests, crystals that were too anharmonic mostly came out at 0.4 to 0.9 times their measured conductivities, but CuI at 4 times. The force constants were fitted to the forces in 70 randomly displaced supercells, with Born charges found by perturbation theory with PBEsol+U, on the crystal as relaxed in that, with a U of 5.4 eV on Yb.", "By direction, the solution came to 1.57 W/(m K) along a, 1.53 along b and 1.61 along c.", "The heat capacity is 2.69 MJ/(m³ K). In displacements as large as classical thermal motion's, the cubic forces are 21% of the harmonic ones. The strongest bonds set that figure, which says little of a loosely held atom. Over all the modes, most of which carry little heat, the phonons' widths are on average 9.3% of their frequencies. Four-phonon collisions make 28% of the scattering of those that carry the heat.", "Half of the heat is carried by phonons below 44 cm⁻¹, and nine tenths below 208, in a spectrum that reaches 601. Half is carried by free paths of over 15 nm, in modes that hold 0.34% of the heat capacity. Half is carried by phonons that are faster than 2.6 km/s, and half by those that live longer than 4.7 ps. These medians follow whichever modes still carry the heat, so more scattering can raise them.", "By frequency, in steps of 50 cm⁻¹ from zero, the shares of the heat are 57, 21, 9, 4, 2, 3 and 2%, with 4% above 350. By branch, counted from the lowest at each wavevector, the first 6 carry 21, 27, 23, 2, 1 and 1%, and the other 54 together 26%.", "These are the 8 modes with the largest shares of the heat on this mesh of 315 wavevectors, each with its number of equivalent wavevectors, its frequency, speed and lifetime, and their joint share: branch 3 at q = (1/7, 0, 0), ×2, 44 cm⁻¹, 5.3 km/s, 11 ps, 5.5%; branch 2 at q = (0, 0, 1/9), ×2, 18 cm⁻¹, 2.9 km/s, 45 ps, 4.8%; branch 1 at q = (0, 1/5, 0), ×2, 23 cm⁻¹, 2.8 km/s, 31 ps, 4.4%; branch 3 at q = (0, 1/5, 0), ×2, 38 cm⁻¹, 4.5 km/s, 11 ps, 4.0%; branch 3 at q = (0, 0, 1/9), ×2, 35 cm⁻¹, 5.5 km/s, 9.8 ps, 3.8%; branch 2 at q = (0, 1/5, 0), ×2, 24 cm⁻¹, 2.9 km/s, 21 ps, 3.2%; branch 2 at q = (1/7, 0, 0), ×2, 24 cm⁻¹, 3.0 km/s, 19 ps, 3.0%; branch 1 at q = (1/7, 0, 1/9), ×4, 28 cm⁻¹, 2.6 km/s, 14 ps, 2.7%. The modes nearest Γ also stand for the longer waves that the mesh misses, so their shares, and those of the lowest frequencies, depend on the mesh. The four-phonon rates are sampled at random, so the lifetime and share of a mode that is scattered mostly that way can be far off.", "It would be 31% higher without four-phonon scattering, the same with one isotope of each element, and the same by relaxation times, which treat every collision as resisting the flow. Tunnelling between modes gives 36% of it, or 0.57 W/(m K), which is left out of the shares of the heat above. Our own correction for the longest sound waves, which phono3py's mesh samples poorly, gives 13% of the conductivity. In grains of 100 nm, whose walls scatter every phonon, it is 1.36 W/(m K), or 87% as much. That includes 0.57 W/(m K) of tunnelling, which was calculated again with the walls' scattering added to the modes' widths. Of the heat in those grains, tunnelling aside, half is carried below 52 cm⁻¹ and nine tenths below 260, and the lowest three branches carry 63%. With tunnelling, the conductivity within such a grain is 1.37 W/(m K) along a, 1.31 along b and 1.40 along c. Tunnelling isn't calculated again for the mean values without four-phonon scattering and with one isotope of each element, but is held at 0.57 W/(m K).", "By the fitted force constants, the lowest optical mode at Γ is 75 cm⁻¹, with 44% of its kinetic energy on Yb, 35% on La and 21% on O (21% on O2); and the lowest mode of the waves that double the cell, at q = (1/2, 0, 1/2), is 43 cm⁻¹, moving the atoms mostly along b, with 55% of its kinetic energy on La, 25% on Yb and 20% on O (19% on O2). A mode can be low because its atoms are heavy, so these shares needn't show which atom is held most loosely.", "At 600 K its phonons are strongly damped. Heat then also shifts their frequencies, which is left out, and can change the value by a third or more.", "Its harmonic spectrum, by frozen waves, isn't settled, since shifts of the atoms by about 0.003 Å changed the energy or the moments by more than harmonic forces allow. So its stability isn't known, and the same may have spoilt the numbers here.", "The remaining notes are on the crystal's structure and ground state.", "The crystal's relaxation began in space group Pna2_1 with 20 atoms in the primitive cell, and ended within 0.03 Å of the higher symmetry of space group Pnma.", "The magnetic order is undecided, since the lowest states are too close to rank with confidence.", "The gap depends on the order: in r²SCAN and on the same k-points, another state, with opposed spins and no net moment, has a gap that is 0.10 eV wider."]}, "run_times": {"this_property": ["Drawing of randomly displaced supercells: 2 s on 4 vCPUs (Intel Xeon).", "r²SCAN single point, 74 runs (spin-polarised): from 38 s (60 atoms, 6 k-points) to 4.0 min (100 atoms, 12 k-points) on 16 vCPUs, summing to 2.1 h.", "PBEsol+U single point, 4 runs (20 atoms, spin-polarised): from 32 s (24 k-points, light settings) to 3.6 min (36 k-points) on 4 vCPUs (AMD EPYC), summing to 6.4 min.", "PBEsol+U single point (20 atoms, 150 k-points, spin-polarised): 50 s on 16 vCPUs (AMD EPYC).", "PBEsol+U search for the lowest filling of the orbitals, 2 runs (20 atoms, 8 k-points, spin-polarised, light settings): 26 s to 3.1 min each on 4 vCPUs (AMD EPYC).", "PBEsol+U relaxation (20 atoms, 36 k-points, spin-polarised, 8 steps): 3.9 min on 16 vCPUs (AMD EPYC).", "PBEsol+U single point with band energies, 2 runs (20 atoms, 150 k-points, spin-polarised): 48 s (bands at 72 k-points) and 62 s (bands at 11 k-points) on 16 vCPUs (AMD EPYC).", "PBEsol+U DFPT permittivity and Born charges with their ground state (20 atoms, 72 k-points, spin-polarised): 9.3 min on 16 vCPUs (AMD EPYC).", "phono3py and FourPhonon, phonon Boltzmann transport with three-phonon scattering and randomly sampled four-phonon processes, after a fit of force constants to given forces (20 atoms, 315 three-phonon q-points): 4.9 min on 16 vCPUs (AMD EPYC).", "Together these used 39 vCPU-hours."]}}